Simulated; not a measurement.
{"material": "amorphous SiO₂/largely crystalline HfO₂ with an oxide layer of Sc, at 10.9×10¹⁴ cations/cm²", "family": "thinner and thicker dipole layers between amorphous silica and largely crystalline hafnia", "design": {"dopant": "Sc", "codopant": null, "share": 50, "cations": 12}, "added_cations_1e14_per_cm2": {"Sc": 10.88}, "method": "Learned potentials made this structure. NEP89 quenched the two films, and PET-MAD relaxed them, and then, with every mass set to 25 u, melted the middle of the stack at 5000 K, held it at 3200 K for 4.5 ps, cooled it to 1400 K in 9 ps and then to 100 K, and relaxed it. r²SCAN at 500 eV (PAW, Γ point, dipole correction) then relaxed it for up to 12 steps, towards 0.12 eV/Å. Atoms tagged 0 stayed where the potentials put them, and those tagged 2 moved as one body. The undoped stacks' and crystalline oxides' values were calculated beforehand in the DFT code, with the same PAW files. A threshold shift is the vacuum step of a blank, which is the same stack with a layer of HfO₂, less this stack's. The blank's layer has as many cations as this one. What HSE06 adds to the blank is taken from a blank with eight. No cell was tested for whether bonds still join the silica to the hafnia.", "check_against_measurements": "At this dose the method failed its check. With La, Al and Y, mean shifts from the blank were 0.37 V off, where predicting no shift gives 0.29, though the three came out in the measured order. From the stack with no layer, which wasn't the check's zero, they were 0.20 V off. The measured values were interpolated or scaled from other doses, and the other elements and quantities are unchecked at this one. Measured with Sc alone, in other stacks: −0.05 V for a whole film of its oxide, with fixed charge taken out (Adachi et al., ECS Transactions 11(4), 157, 2007).", "limits": "There is no silicon channel, gate metal or fixed charge, and the layer was put at the interface by hand. The potentials have no explicit long-range electrostatics. PET-MAD's energies favour large dipoles more than r²SCAN's do, so it probably exaggerates differences between layers. The slab's free faces can set its gap. The melt's height is fixed by an assumed volume for each oxide, which the added thickness mostly repeats.", "note": "This is one small glass. Its step scatters from glass to glass by 0.6 to 1.2 V, depending on the layer, so only the mean of many is a prediction. A state's shares are as the DFT code divides it among the atoms, and another division would give other shares.", "zero_of_the_shifts": "The blank only adds HfO₂ to HfO₂, which should shift nothing, yet its vacuum step lies 0.41 ± 0.05 V from that of the stack with no layer, for an unknown cause. So the zero of these shifts is unsure by about that much, and those from the blank were mostly more negative than the measured ones. This layer's mean shift is negative from the blank and positive from the stack with no layer, so the calculation doesn't show which way it moves a threshold.", "threshold_shift_of_all_cells_V": {"mean": -0.152, "standard_error": 0.078, "cells": 127, "mean_from_the_stack_with_no_layer": 0.263}, "r2SCAN": {"vacuum_step_hafnia_less_silica_eV": -1.109, "slab_gap_eV": 4.251, "highest_filled_state_shares": {"Si": 0.0, "O": 0.95, "Hf": 0.04, "Sc": 0.0}, "lowest_empty_state_shares": {"Si": 0.0, "O": 0.4, "Hf": 0.22, "Sc": 0.38}, "threshold_shift_V": -0.474, "largest_force_left_eV_per_angstrom": 0.067, "dopants": {"Sc": {"effective_coordination_number": 5.02, "oxygen_bond_angstrom": 2.081, "share_of_its_oxygens_on_Si": 0.31, "share_of_its_oxygens_on_Hf": 0.67}}, "Si_O_Si_bridges": 42, "oxygens_on_one_Si": 12, "O_O_bonds": 0}, "structure_from_the_learned_potentials": {"cell_angstrom": [10.5, 10.5, 30.0], "elements": "Si Si O O O O O Si O O Si O O O Si O O O Si O O Si Si O O O O Si O O O O Si O Si O Si O Si O O O O O Si O Si Si Si O O Si Si O O O O O O Si O O O O O Si O Si Si O Si O O O O Hf O Hf Hf Hf O O O O O O Hf Hf Hf O O O Hf Hf Hf O O O O O Hf O O O O Hf Hf O O Hf O Hf O O O Hf Hf O O O Hf Hf O O Hf O Hf Hf O Hf O Hf O O O O O O O O O O O O Sc O Sc O O O Sc O O Sc O O O O Sc Sc Sc O O Sc O Sc O Sc O O O Sc O Sc", "tags": "000111010100000011001001000110110001111011011111100000000101101100010110222122122112112112122112112122221111222212121212121111222122111111112222111111111111111111111111111111", "positions_angstrom": [[7.484, 8.54, 6.319], [7.099, 0.85, 6.308], [1.597, 6.34, 5.977], [6.392, 0.413, 13.758], [6.556, 4.431, 14.863], [7.955, 0.401, 11.72], [4.735, 9.194, 8.986], [3.629, 10.417, 11.186], [6.748, 2.186, 5.441], [0.298, 0.704, 11.18], [2.865, 2.581, 6.444], [6.34, 3.605, 7.552], [8.898, 7.745, 6.366], [1.711, 3.65, 6.007], [1.023, 4.974, 6.618], [5.766, 0.5, 7.208], [2.613, 6.687, 13.105], [8.691, 5.005, 12.701], [5.43, 6.338, 6.083], [4.28, 2.982, 5.804], [6.125, 2.331, 11.656], [6.027, 9.98, 8.458], [9.657, 0.68, 8.138], [9.822, 2.902, 11.541], [5.428, 6.012, 7.698], [2.886, 7.628, 7.934], [1.308, 4.886, 8.22], [5.799, 5.48, 13.81], [1.534, 6.524, 10.511], [9.919, 5.189, 6.427], [6.835, 0.113, 9.666], [0.809, 4.903, 12.413], [6.574, 5.019, 8.335], [10.076, 2.051, 8.932], [5.82, 3.424, 6.011], [1.677, 2.877, 10.271], [6.327, 0.778, 12.198], [2.357, 9.018, 14.261], [1.342, 6.445, 12.176], [6.456, 7.503, 5.653], [3.641, 1.115, 10.107], [9.899, 5.119, 10.204], [7.07, 8.876, 7.867], [5.194, 10.246, 11.619], [5.606, 3.804, 11.072], [6.514, 4.605, 9.93], [9.894, 4.533, 11.726], [2.221, 0.099, 13.92], [8.121, 9.872, 10.364], [3.097, 2.569, 8.044], [2.08, 8.963, 5.848], [1.762, 10.338, 6.678], [2.645, 7.499, 6.329], [8.332, 1.097, 7.328], [2.472, 10.2, 8.122], [7.482, 9.965, 5.508], [10.321, 6.966, 8.377], [2.858, 9.134, 10.479], [4.007, 6.961, 5.64], [0.589, 5.88, 9.347], [2.902, 0.46, 12.515], [2.395, 1.121, 5.923], [9.318, 10.066, 9.279], [4.179, 3.629, 10.313], [0.201, 0.15, 7.008], [9.241, 6.435, 7.256], [7.943, 5.784, 7.948], [0.285, 2.077, 10.401], [3.154, 8.936, 8.856], [8.059, 8.4, 10.962], [3.148, 2.57, 9.654], [5.884, 4.93, 5.355], [5.573, 4.275, 22.628], [5.575, 7.775, 22.622], [8.1, 0.782, 22.823], [10.47, 7.742, 20.503], [8.098, 7.78, 22.82], [4.316, 0.775, 24.206], [5.342, 0.842, 20.521], [9.566, 4.278, 24.218], [2.846, 7.772, 22.813], [6.622, 6.867, 13.565], [4.25, 9.617, 20.82], [0.326, 0.788, 22.624], [3.854, 7.858, 19.053], [1.203, 7.301, 18.942], [4.318, 4.273, 24.211], [8.939, 0.864, 16.424], [5.276, 7.864, 20.591], [5.606, 2.527, 24.586], [1.085, 7.266, 15.646], [0.322, 4.275, 22.635], [9.566, 7.778, 24.206], [10.137, 3.77, 17.267], [2.794, 6.008, 19.153], [3.167, 2.521, 24.64], [1.406, 9.512, 20.87], [9.372, 6.093, 20.716], [0.358, 9.53, 24.569], [3.91, 0.917, 18.96], [1.735, 9.526, 23.101], [0.324, 7.774, 22.624], [2.85, 0.778, 22.815], [3.168, 9.523, 24.627], [1.497, 5.863, 20.924], [0.037, 0.78, 20.408], [5.358, 4.289, 20.496], [4.171, 5.992, 20.632], [8.417, 6.033, 24.639], [9.57, 0.779, 24.209], [5.577, 0.785, 22.626], [1.731, 2.525, 23.114], [4.834, 8.394, 15.509], [5.606, 9.526, 24.573], [6.694, 2.592, 20.977], [6.982, 6.028, 23.111], [2.748, 2.553, 19.411], [8.098, 4.278, 22.832], [1.239, 4.164, 18.752], [3.168, 6.028, 24.637], [10.494, 4.363, 20.509], [6.985, 9.53, 23.11], [9.463, 2.508, 20.452], [6.487, 8.079, 18.948], [7.923, 9.587, 19.251], [6.727, 0.793, 19.066], [4.315, 7.773, 24.201], [1.73, 6.022, 23.114], [8.419, 9.529, 24.638], [3.098, 7.257, 15.003], [0.357, 6.03, 24.585], [6.982, 2.529, 23.116], [6.68, 6.073, 20.877], [8.337, 2.701, 17.116], [4.17, 2.611, 20.823], [9.391, 9.559, 20.68], [6.544, 4.238, 18.882], [9.13, 4.505, 18.857], [9.256, 0.53, 18.556], [1.455, 2.579, 20.972], [8.419, 2.528, 24.645], [5.606, 6.027, 24.578], [0.358, 2.525, 24.588], [2.847, 4.274, 22.828], [7.778, 6.081, 19.134], [9.701, 4.801, 15.715], [7.812, 2.591, 19.189], [6.378, 6.269, 17.201], [5.504, 4.757, 12.372], [1.426, 0.978, 18.917], [8.382, 7.301, 12.58], [0.57, 0.087, 13.724], [3.881, 4.196, 18.731], [0.463, 8.162, 17.303], [6.758, 9.527, 20.997], [2.633, 0.993, 15.172], [4.47, 5.666, 14.746], [9.174, 7.904, 18.689], [2.787, 9.688, 19.376], [1.579, 0.51, 16.757], [5.108, 7.796, 17.389], [7.477, 9.98, 16.432], [0.287, 2.025, 16.637], [8.447, 3.9, 14.56], [3.603, 6.31, 17.04], [5.203, 4.917, 16.711], [10.387, 9.829, 16.198], [0.173, 8.635, 14.321], [2.148, 9.265, 17.487], [8.621, 8.715, 13.982], [8.9, 1.912, 14.489], [9.634, 1.05, 12.783], [0.064, 7.395, 12.639], [6.696, 9.222, 14.767]]}, "structure_after_r2SCAN": {"cell_angstrom": [10.5, 10.5, 30.0], "elements": "Si Si O O O O O Si O O Si O O O Si O O O Si O O Si Si O O O O Si O O O O Si O Si O Si O Si O O O O O Si O Si Si Si O O Si Si O O O O O O Si O O O O O Si O Si Si O Si O O O O Hf O Hf Hf Hf O O O O O O Hf Hf Hf O O O Hf Hf Hf O O O O O Hf O O O O Hf Hf O O Hf O Hf O O O Hf Hf O O O Hf Hf O O Hf O Hf Hf O Hf O Hf O O O O O O O O O O O O Sc O Sc O O O Sc O O Sc O O O O Sc Sc Sc O O Sc O Sc O Sc O O O Sc O Sc", "tags": "000111010100000011001001000110110001111011011111100000000101101100010110222122122112112112122112112122221111222212121212121111222122111111112222111111111111111111111111111111", "positions_angstrom": [[7.484, 8.54, 6.319], [7.099, 0.85, 6.308], [1.597, 6.34, 5.977], [6.504, 0.581, 13.724], [6.583, 4.614, 14.862], [7.982, 0.421, 11.66], [4.735, 9.194, 8.986], [3.733, 10.482, 11.097], [6.748, 2.186, 5.441], [0.267, 0.658, 11.095], [2.865, 2.581, 6.444], [6.34, 3.605, 7.552], [8.898, 7.745, 6.366], [1.711, 3.65, 6.007], [1.023, 4.974, 6.618], [5.766, 0.5, 7.208], [2.692, 6.806, 12.975], [8.747, 5.042, 12.653], [5.43, 6.338, 6.083], [4.28, 2.982, 5.804], [6.18, 2.375, 11.588], [6.027, 9.98, 8.458], [9.657, 0.68, 8.138], [9.93, 2.921, 11.516], [5.428, 6.012, 7.698], [2.886, 7.628, 7.934], [1.308, 4.886, 8.22], [5.864, 5.607, 13.741], [1.59, 6.559, 10.434], [9.919, 5.189, 6.427], [6.84, 0.123, 9.651], [0.879, 4.97, 12.365], [6.574, 5.019, 8.335], [10.076, 2.051, 8.932], [5.82, 3.424, 6.011], [1.764, 2.775, 10.275], [6.383, 0.843, 12.15], [2.52, 9.244, 13.974], [1.409, 6.505, 12.093], [6.456, 7.503, 5.653], [3.877, 1.119, 9.959], [9.94, 5.129, 10.19], [7.07, 8.876, 7.867], [5.254, 10.256, 11.653], [5.635, 3.846, 11.056], [6.536, 4.636, 9.92], [9.959, 4.554, 11.712], [2.362, 0.337, 13.719], [8.132, 9.877, 10.331], [3.097, 2.569, 8.044], [2.08, 8.963, 5.848], [1.762, 10.338, 6.678], [2.645, 7.499, 6.329], [8.332, 1.097, 7.328], [2.472, 10.2, 8.122], [7.482, 9.965, 5.508], [10.321, 6.966, 8.377], [2.887, 9.198, 10.48], [4.007, 6.961, 5.64], [0.608, 5.892, 9.326], [2.969, 0.74, 12.295], [2.395, 1.121, 5.923], [9.316, 10.04, 9.237], [4.2, 3.666, 10.316], [0.201, 0.15, 7.008], [9.241, 6.435, 7.256], [7.943, 5.784, 7.948], [0.335, 2.054, 10.369], [3.154, 8.936, 8.856], [8.068, 8.408, 10.922], [3.236, 2.557, 9.637], [5.884, 4.93, 5.355], [5.64, 4.756, 22.307], [5.643, 8.256, 22.301], [8.168, 1.262, 22.502], [10.509, 8.23, 20.211], [8.165, 8.26, 22.498], [4.384, 1.256, 23.885], [5.429, 1.312, 20.199], [9.634, 4.758, 23.896], [2.914, 8.253, 22.492], [6.737, 6.949, 13.464], [4.322, 10.102, 20.533], [0.393, 1.269, 22.303], [3.904, 8.333, 18.798], [1.266, 7.743, 18.696], [4.385, 4.754, 23.89], [9.043, 1.207, 16.215], [5.342, 8.342, 20.292], [5.674, 3.008, 24.264], [1.206, 7.59, 15.46], [0.39, 4.756, 22.314], [9.634, 8.259, 23.885], [10.288, 4.188, 16.994], [2.872, 6.473, 18.89], [3.234, 3.002, 24.319], [1.461, 9.986, 20.57], [9.454, 6.56, 20.41], [0.426, 10.011, 24.248], [3.995, 1.391, 18.657], [1.802, 10.007, 22.78], [0.392, 8.255, 22.303], [2.918, 1.259, 22.494], [3.235, 10.004, 24.306], [1.589, 6.299, 20.636], [0.102, 1.25, 20.108], [5.447, 4.746, 20.181], [4.265, 6.452, 20.34], [8.484, 6.514, 24.318], [9.637, 1.26, 23.888], [5.645, 1.266, 22.305], [1.798, 3.006, 22.793], [4.974, 8.67, 15.245], [5.674, 10.007, 24.252], [6.786, 3.075, 20.641], [7.05, 6.508, 22.79], [2.836, 3.015, 19.136], [8.166, 4.759, 22.51], [1.347, 4.622, 18.45], [3.236, 6.509, 24.316], [10.569, 4.846, 20.206], [7.053, 10.011, 22.788], [9.544, 2.997, 20.139], [6.549, 8.538, 18.661], [7.968, 10.05, 18.883], [6.798, 1.279, 18.722], [4.383, 8.253, 23.88], [1.798, 6.503, 22.792], [8.487, 10.01, 24.316], [3.225, 7.506, 14.809], [0.424, 6.511, 24.264], [7.05, 3.01, 22.795], [6.766, 6.512, 20.531], [8.447, 3.157, 16.727], [4.251, 3.073, 20.54], [9.443, 10.032, 20.335], [6.582, 4.638, 18.497], [9.208, 4.966, 18.524], [9.327, 1.063, 18.298], [1.528, 3.051, 20.666], [8.486, 3.009, 24.324], [5.674, 6.508, 24.257], [0.426, 3.006, 24.267], [2.914, 4.755, 22.507], [7.858, 6.556, 18.784], [9.852, 5.142, 15.42], [7.909, 3.046, 18.859], [6.5, 6.71, 16.966], [5.559, 4.796, 12.357], [1.509, 1.426, 18.632], [8.484, 7.356, 12.532], [0.712, 0.339, 13.621], [3.976, 4.645, 18.462], [0.541, 8.569, 17.06], [6.827, 10.021, 20.659], [2.833, 1.238, 14.939], [4.541, 5.89, 14.637], [9.239, 8.348, 18.378], [2.864, 10.166, 19.105], [1.67, 0.914, 16.488], [5.175, 8.194, 17.147], [7.627, 10.239, 16.382], [0.384, 2.427, 16.34], [8.465, 4.036, 14.581], [3.696, 6.726, 16.844], [5.35, 5.237, 16.651], [10.467, 10.206, 15.987], [0.328, 8.844, 14.089], [2.226, 9.682, 17.232], [8.761, 8.899, 13.843], [8.929, 2.076, 14.303], [9.656, 1.104, 12.7], [0.146, 7.482, 12.526], [6.879, 9.408, 14.686]]}, "run_times": ["melt and quench of 2 cells with the learned potential PET-MAD, 64 runs (174 atoms): 2,165 to 7,647 s each on 4 vCPUs (AMD EPYC, Intel Xeon).", "r²SCAN relaxation, 128 runs (174 atoms): 92 to 1,336 s each on 16 vCPUs (AMD EPYC, Intel Xeon).", "HSE06 single point, 4 runs (174 atoms): 486 to 856 s each on 16 vCPUs (AMD EPYC, Intel Xeon)."]}